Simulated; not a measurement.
{"formula": "BaGe2P2", "space_group": "P4_2mc", "property": "doping limits", "method": {"name": "r²SCAN supercells of the charged native defects, at one k-point, corrected for their size, and set against HSE06's band edges", "program": "VASP 6.6.1, with our DFT code for the band edges and the permittivity, and pydefect 0.10.1 for the correction", "known_error": "Where two crystals' limits differed by 0.75 eV or more, the one with the lower value had reached the higher measured carrier density in 26 of 26 p-type pairs, mostly against three oxides, and 36 of 47 n-type ones, and in wide gaps the limits can be too hopeful by 0.7 eV or more."}, "notes": ["The limits are from vacancies of Ba, Ge and P; interstitial Ba, Ge and P; the antisites Ba on Ge, Ba on P, Ge on Ba, Ge on P, P on Ba and P on Ge. Net charges are in brackets, with any spin. The elements' usual charges are no guide here, so each is taken with its electrons paired at growing charges of both signs, up to one that is too great for it, and beyond 4 only as far as its ions' full charges lead. One that involves only Ba keeps its usual charge, though. Unpaired electrons are tried where one of those states has a level for them. A listed state needn't be the defect's stable one anywhere in the gap, and at a high charge may include carriers that the host traps beside it. A defect that rebuilds its bonds in a way that wasn't calculated may cost less, which would make a limit too hopeful. The supercell has 60 atoms, and its images lie 10.8 Å apart. There, at one mean-value k-point, away from Γ, VASP relaxed 189 defect structures with PBEsol, and then, with r²SCAN, each defect's best at each charge that it held. A relaxation stops, often at its first step in the second functional, once it is predicted to gain under 4 meV more in the first or 8 meV in the second, and that gain is counted. One that runs out of steps may have up to 50 meV left. The size correction (after Kumagai and Oba) uses a static permittivity of 16.9 to 19.1 by axis.", "A limit is the Fermi level at which the first of these native defects costs nothing, and says nothing of whether a dopant dissolves or is shallow."], "caution": "Some of these results are doubtful; see the notes after them.", "structure": {"cell": {"a": 7.66, "c": 8.54}, "sites": [["Ba", "2a", 0, 0, 0], ["Ba", "2c", 0, 0.5, 0.0287], ["Ge", "4e", 0.1666, 0.5, 0.6174], ["Ge", "4e", 0.3321, 0.5, 0.369], ["P", "8f", 0.2349, 0.2503, 0.7588]], "relaxed_in": "r²SCAN", "starting_structure": "a measured one from the Crystallography Open Database"}, "values": {"host_band_gap_eV": 1.25, "p_type_limit_above_valence_band_eV": -0.09, "n_type_limit_below_conduction_band_eV": -0.06, "growth_for_these_limits": "the best for each doping"}, "ground_state": {"method": "r²SCAN", "program": "our DFT code", "energy_above_hull_meV_per_atom": 0, "magnetic_order": "none"}, "notes_on_the_results": {"notes": ["Aligned by the mean electrostatic potential, HSE06's valence-band top lies 0.25 eV below r²SCAN's, and its conduction-band bottom 0.20 eV above r²SCAN's, whose gap is 0.80 eV with the supercell's settings. The chemical potentials are bounded by the crystal's competing phases, calculated in our DFT code with r²SCAN at 0 K. Any lower form of its own formula is ignored.", "p-type limit: −0.09 eV, counted from the valence-band top into the gap, and so inside the band. Only with the Fermi level there would P on Ge (+) cost nothing. By HSE06's edges that is too near the edge to tell whether p-type doping is hindered. This is in the growth that favours p-type doping most, with chemical potentials, counted from the elements at 0 K, of −2.12 eV for Ba, 0.00 eV for Ge and −0.51 eV for P, in equilibrium with elemental Ge and solid Ba₂GeP₂ from the Materials Project.", "In that growth, with the Fermi level at the valence-band top, the formation energies, in the order in which the donors would pin it, are 0.09 eV for P on Ge (+), 1.44 eV for the P vacancy (3+), 1.00 eV for the Ge vacancy (2+), 2.74 eV for Ba on P (5+), 2.54 eV for Ba on P (4+, spin 1/2), 2.92 eV for Ba on Ge (4+), 2.93 eV for the Ge vacancy (4+), 2.36 eV for interstitial P (3+), 0.79 eV for the P vacancy (+), 1.63 eV for interstitial Ge (2+), 2.58 eV for Ba on P (3+), 2.74 eV for Ba on Ge (3+, spin 1/2), 3.82 eV for interstitial Ge (4+), 2.04 eV for interstitial P (2+, spin 1/2), 1.13 eV for the Ge vacancy (+, spin 1/2), 1.19 eV for Ge on P (+), 2.57 eV for Ba on Ge (2+), 2.72 eV for Ba on P (2+, spin 1/2), 2.74 eV for interstitial Ba (2+), 3.51 eV for Ge on Ba (2+), 1.80 eV for interstitial P (+), 2.09 eV for interstitial Ge (+, spin 1/2), 2.57 eV for Ba on Ge (+, spin 1/2), 2.73 eV for P on Ba (+), 2.91 eV for Ge on Ba (+, spin 1/2) and 3.33 eV for Ba on P (+). Where a defect costs more at a greater charge, by these energies it never takes that charge with the Fermi level in the gap. P on Ge (+) has 2 P at 2.17 Å and 2 Ge at 2.44 to 2.53 Å, where Ge had 2 P at 2.32 Å and 2 Ge at 2.47 to 2.55 Å.", "n-type limit: −0.06 eV, counted from the conduction-band bottom into the gap, and so inside the band. Only with the Fermi level there would the Ba vacancy (2−) cost nothing. By HSE06's edges that is too near the edge to tell whether n-type doping is hindered. This is in the same growth.", "In that growth, with the Fermi level at the conduction-band bottom, the formation energies, in the order in which the acceptors would pin it, are 0.11 eV for the Ba vacancy (2−), 1.60 eV for the Ge vacancy (4−), 0.42 eV for Ge on P (−), 1.77 eV for the Ge vacancy (3−, spin 1/2), 3.82 eV for P on Ba (5−), 1.55 eV for Ba on Ge (2−), 0.81 eV for the P vacancy (−), 1.70 eV for Ge on Ba (2−), 1.76 eV for the Ge vacancy (2−), 2.71 eV for P on Ba (3−), 1.99 eV for interstitial Ge (2−), 1.47 eV for Ge on Ba (−, spin 1/2), 1.56 eV for P on Ge (−), 1.70 eV for interstitial P (−), 1.98 eV for P on Ba (−), 2.03 eV for Ba on Ge (−, spin 1/2) and 2.04 eV for interstitial Ge (−, spin 1/2). Where a defect costs more at a greater charge, by these energies it never takes that charge with the Fermi level in the gap. Around the Ba vacancy (2−), its 8 nearest P (at first 3.34 to 3.43 Å away) move about 0.05 Å outwards, and its 2 nearest Ba (at first 3.84 Å away) move about 0.4 Å inwards.", "The Ge vacancy (3+), the P vacancy (2+), interstitial Ge (3+), Ge on Ba (4+), Ge on Ba (3+), Ge on P (3+), Ge on P (2+), P on Ba (3+), P on Ba (2+), P on Ge (3+) and P on Ge (2+) are left out, since each doesn't hold that charge here, and takes electrons from the valence band or from distant atoms. The Ge vacancy (−), the P vacancy (3−), the P vacancy (2−), interstitial Ge (4−), interstitial Ge (3−), interstitial P (3−), interstitial P (2−), Ba on Ge (4−), Ba on Ge (3−), Ba on P (−), Ge on Ba (4−), Ge on Ba (3−), Ge on P (3−), Ge on P (2−), P on Ba (2−), P on Ba (4−), P on Ge (3−) and P on Ge (2−) are left out, since each doesn't hold that charge here, and gives electrons to the conduction band or to distant atoms. Whether a defect holds a charge was tested only in PBEsol or r²SCAN, so a state that is left out might be held with the Fermi level between r²SCAN's band edge and HSE06's. Both limits lie beyond r²SCAN's own band edges, so such a state could pin the Fermi level sooner. A hole or an electron in a wide orbital that is made of a band's own states is taken to move with that band's edge from r²SCAN to HSE06. The formation energies above include that change, which is 0.50 eV for the Ge vacancy (4+), 0.50 eV for interstitial Ge (4+), 0.50 eV for Ge on Ba (2+), 0.25 eV for Ge on Ba (+, spin 1/2), 0.40 eV for Ge on Ba (2−) and 0.40 eV for P on Ba (3−).", "The remaining notes are on the crystal's structure and ground state.", "At its size, the gap in r²SCAN is typically 20 to 40% too narrow, by our tests, and can be under half the real one."]}, "run_times": {"this_property": ["Our DFT code, r²SCAN single point (20 atoms, 3×3×3 k-mesh): 14 s on 4 vCPUs (AMD EPYC).", "Our DFT code, HSE06 single point with band energies (20 atoms, 32 k-points, bands at 2 k-points): 2.1 min on 32 vCPUs (AMD EPYC).", "Our DFT code, r²SCAN single point with band energies (20 atoms, 54 k-points, bands at 4 k-points): 35 s on 4 vCPUs (AMD EPYC).", "Our DFT code, r²SCAN DFPT Γ-point phonons, permittivity and Born charges with their ground state (20 atoms, 48 k-points, 192-point k-mesh for the density and further k-points of its own for the field's response): 12 min on 4 vCPUs (Intel Xeon 6975P-C).", "pydefect, finite-size charge corrections, 234 runs: 1 to 5 s each on 4 vCPUs, summing to 9.9 min.", "Its runs, timed or not, include those on the perfect crystal, and any on an element, but not those behind its hull of competing phases."]}}